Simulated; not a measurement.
{"formula": "Cs3AlAs2", "space_group": "P2_1/c", "property": "surface energy and band edges", "of": {"face": "(1 0 0)", "terminations": ["Cs, with Cs at 0.74 Å and Cs at 0.95 Å beneath it as cut", "Cs, with Cs at 1.25 Å and As at 1.77 Å beneath it as cut"]}, "method": {"name": "r²SCAN+rVV10 on a slab", "program": "dft"}, "notes": ["The cut breaks 11.8 Cs–As (3.55 to 4.19 Å) bonds per nm², besides 4.7 Cs–Cs (3.91 to 4.23 Å) and 3.5 Cs–Al (3.79 to 3.93 Å) contacts, for the two new faces together.", "The slab's two sides differ, so its energy and stress are their means, and any pair of numbers is in the order of the terminations.", "The slab is bare and stoichiometric. A learned potential (PET-OMat) chose its cut and starting positions, from which r²SCAN+rVV10 relaxed it, with its middle held.", "The remaining notes are on the crystal's structure and ground state.", "The gap in r²SCAN+rVV10 is typically 20 to 30% too narrow, by our tests."], "caution": "Some of these results are doubtful; see the notes after them.", "values": {"mean_surface_energy_J_per_m2": null, "ionisation_energy_eV": null, "electron_affinity_eV": null}, "structure": {"cell": {"a": 11.341, "b": 8.787, "c": 19.31, "beta": 99.02}, "sites": [["Cs", "4e", 0.0818, 0.0478, 0.2465], ["Cs", "4e", 0.1535, 0.5163, 0.9689], ["Cs", "4e", 0.2647, 0.0794, 0.9231], ["Cs", "4e", 0.2924, 0.1226, 0.6621], ["Cs", "4e", 0.3581, 0.7364, 0.2889], ["Cs", "4e", 0.3774, 0.565, 0.6138], ["Al", "4e", 0.0451, 0.6145, 0.5539], ["Al", "4e", 0.4641, 0.0535, 0.4269], ["As", "4e", 0.0498, 0.1611, 0.0661], ["As", "4e", 0.1072, 0.7046, 0.14], ["As", "4e", 0.4016, 0.1399, 0.3118], ["As", "4e", 0.491, 0.71, 0.9681]], "relaxed_in": "r²SCAN+rVV10", "starting_structure": "a measured one from the Crystallography Open Database", "slab": {"atoms": 96, "thickness_A": 22.4, "surface_cell": {"a": 8.79, "b": 19.31, "gamma": 90.0}}}, "ground_state": {"method": "r²SCAN+rVV10", "program": "dft", "energy_above_hull_meV_per_atom": 3, "magnetic_order": "none"}, "notes_on_the_results": {"notes": ["More than 3.5 Å below the face, neighbouring atoms move 0.7 Å against each other as the slab relaxes, so it may no longer be a piece of this crystal. So its figures are unreliable, and none is given as a value.", "The remaining notes are on the crystal's structure and ground state.", "Learned potentials relaxed some other structures of this formula and put them higher, and DFT didn't calculate them, so one may still be lower."], "on_the_method": {"known_error": "None applies, since it gives no value."}}, "run_times": {"this_property": ["The learned potential PET-OMat, first guess at the structure, which DFT may not use (48 atoms): 11 s on 4 vCPUs (AMD EPYC).", "The learned potential PET-OMat, screening and relaxations of candidate slabs, 5 runs: from 1.8 min (at most 128 atoms, 1 face) to 16 min (at most 128 atoms, 13 faces) on 16 vCPUs (AMD EPYC), summing to 27 min.", "r²SCAN+rVV10 relaxation in a fixed cell, 6 runs (cell with vacuum): from 52 s (48 atoms, 2 k-points, 5 steps) to 5.7 min (96 atoms, 6 k-points, 10 steps) on 16 vCPUs (AMD EPYC), summing to 14 min.", "r²SCAN+rVV10 single point, 16 runs: from 18 s (48 atoms, 18 k-points) to 7.6 min (96 atoms, 21 k-points, cell with vacuum) on 16 vCPUs (AMD EPYC), summing to 28 min.", "r²SCAN+rVV10 single point with band energies, 5 runs: from 15 s (48 atoms, 8 k-points, bands at 1 k-point) to 5.9 min (96 atoms, 8 k-points, bands at 10 k-points, cell with vacuum) on 16 vCPUs, summing to 16 min.", "HSE06 single point with band energies (48 atoms, 4 k-points, bands at 2 k-points): 58 s on 32 vCPUs (Intel Xeon).", "HSE06 single point, 2 runs (48 atoms, cell with vacuum): 2.2 min (2 k-points) and 3.1 min (4 k-points) on 16 vCPUs.", "Together these used 25 vCPU-hours.", "These runs were for 4 cuts of its faces together."]}}